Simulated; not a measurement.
{"formula": "Tl2TeS3", "space_group": "Pnma", "property": "phonon spectrum", "method": {"name": "harmonic phonons by finite displacements in r²SCAN+rVV10", "program": "The DFT code for the forces and phonopy 4.13 for the interpolation, with our own scripts for the force constants and sums", "known_error": "In our tests of r²SCAN on insulators without moments, the highest optical frequency at Γ, without any longitudinal shift, was typically 1.3% from the measured one (91 crystals) and the entropy at 298 K 1.2% (62), with nine in ten within about 6 and 4%, but one soft polar mode was 30% too low."}, "notes": ["The force constants are from frozen waves at 8 distinct wavevectors, on a superlattice that is at least 11 Å across.", "The LO–TO splitting is from Born charges and ε∞ found by perturbation theory with r²SCAN.", "The sums over the modes are given whether or not the crystal survives to each temperature, and leave out anharmonicity and thermal expansion.", "An instability between the calculated wavevectors could be missed, as could a weak one to a uniform strain.", "The Debye temperature is that of a Debye spectrum with the same mean frequency, and can lie far from the usual one, which rests on the sound waves.", "The dispersion's lines are in the reciprocal axes of the conventional cell, and run from Γ up to the wave that doubles the primitive cell. A point with * is interpolated, which is least sure for the lowest branches, and can make a real mode imaginary. At ζ = 0 the longitudinal modes have their shift for that direction.", "Wavevectors q are in the reciprocal axes of the conventional cell.", "The vibrations are calculated without spin–orbit coupling, which can shift them with such heavy atoms.", "The remaining notes are on the crystal's structure and ground state.", "The gap in r²SCAN+rVV10 is typically 20 to 30% too narrow, by our tests.", "With spin–orbit coupling a gap in r²SCAN+rVV10 is usually too narrow, so it needn't be nearer the real one than the gap without."], "structure": {"cell": {"a": 8.087, "b": 13.494, "c": 5.981}, "sites": [["Tl", "8d", 0.1771, 0.079, 0.1879], ["Te", "4c", 0.3886, 0.25, 0.7433], ["S", "4c", 0.4241, 0.25, 0.3477], ["S", "8d", 0.0566, 0.1096, 0.6684]], "relaxed_in": "r²SCAN+rVV10", "starting_structure": "a calculated one from the Materials Project"}, "values": {"has_imaginary_modes": false, "highest_frequency_cm-1": 349, "optical_frequencies_at_gamma_cm-1": [17, 29, 30, 32, 32, 34, 34, 36, 36, 37, 38, 38, 38, 40, 43, 46, 47, 50, 51, 52, 54, 54, 55, 64, 65, 65, 67, 69, 69, 73, 74, 94, 97, 104, 109, 110, 113, 117, 120, 120, 125, 126, 127, 135, 143, 149, 151, 160, 162, 178, 178, 180, 186, 187, 188, 191, 194, 288, 298, 300, 304, 305, 306, 316, 332, 340, 340, 341, 346], "frequencies_at_zone_boundary_cm-1": {"q = (0, 1/2, 0)": [10, 10, 21, 21, 29, 29, 33, 33, 34, 34, 37, 37, 38, 38, 39, 39, 40, 40, 44, 44, 49, 49, 52, 52, 54, 54, 63, 63, 67, 67, 75, 75, 79, 79, 93, 93, 107, 107, 113, 113, 118, 118, 123, 123, 130, 130, 142, 142, 150, 150, 162, 162, 177, 177, 182, 182, 192, 192, 195, 195, 290, 290, 302, 302, 313, 313, 332, 332, 340, 340, 343, 343], "q = (1/2, 0, 0)": [21, 21, 24, 24, 30, 30, 32, 32, 32, 32, 34, 34, 39, 39, 40, 40, 43, 43, 47, 47, 47, 47, 53, 53, 64, 64, 66, 66, 67, 67, 70, 70, 72, 72, 83, 83, 108, 108, 117, 117, 121, 121, 121, 121, 123, 123, 132, 132, 160, 160, 169, 169, 178, 178, 186, 186, 189, 189, 197, 197, 296, 296, 308, 308, 311, 311, 314, 314, 342, 342, 344, 344], "q = (1/2, 1/2, 0)": [22, 22, 22, 22, 27, 27, 27, 27, 36, 36, 36, 36, 40, 40, 40, 40, 45, 45, 45, 45, 50, 50, 50, 50, 64, 64, 64, 64, 69, 69, 69, 69, 77, 77, 77, 77, 113, 113, 113, 113, 121, 121, 121, 121, 126, 126, 126, 126, 164, 164, 164, 164, 185, 185, 185, 185, 191, 191, 191, 191, 302, 302, 302, 302, 312, 312, 312, 312, 343, 343, 343, 343], "q = (0, 0, 1/2)": [28, 28, 29, 29, 35, 35, 36, 36, 38, 38, 40, 40, 40, 40, 42, 42, 42, 42, 48, 48, 51, 51, 51, 51, 60, 60, 69, 69, 76, 76, 77, 77, 84, 84, 95, 95, 105, 105, 118, 118, 120, 120, 129, 129, 134, 134, 137, 137, 155, 155, 163, 163, 170, 170, 185, 185, 188, 188, 192, 192, 283, 283, 295, 295, 304, 304, 313, 313, 344, 344, 348, 348], "q = (0, 1/2, 1/2)": [30, 30, 31, 31, 34, 34, 36, 36, 38, 38, 38, 38, 41, 41, 42, 42, 42, 42, 48, 48, 49, 49, 52, 52, 60, 60, 70, 70, 76, 76, 78, 78, 84, 84, 95, 95, 103, 103, 116, 116, 125, 125, 127, 127, 136, 136, 137, 137, 155, 155, 164, 164, 170, 170, 184, 184, 190, 190, 192, 192, 285, 285, 295, 295, 295, 295, 318, 318, 345, 345, 347, 347], "q = (1/2, 0, 1/2)": [31, 31, 33, 33, 35, 35, 37, 37, 39, 39, 39, 39, 42, 42, 43, 43, 43, 43, 46, 46, 48, 48, 50, 50, 62, 62, 70, 70, 71, 71, 82, 82, 82, 82, 88, 88, 119, 119, 120, 120, 125, 125, 126, 126, 127, 127, 130, 130, 162, 162, 163, 163, 177, 177, 183, 183, 188, 188, 192, 192, 287, 287, 299, 299, 300, 300, 306, 306, 345, 345, 346, 346], "q = (1/2, 1/2, 1/2)": [33, 33, 33, 33, 35, 35, 35, 35, 39, 39, 39, 39, 41, 41, 41, 41, 46, 46, 46, 46, 48, 48, 48, 48, 71, 71, 71, 71, 73, 73, 73, 73, 86, 86, 86, 86, 116, 116, 116, 116, 125, 125, 125, 125, 132, 132, 132, 132, 162, 162, 162, 162, 180, 180, 180, 180, 190, 190, 190, 190, 291, 291, 291, 291, 305, 305, 305, 305, 346, 346, 346, 346]}, "dispersion_cm-1": {"(ζ, 0, 0)": {"ζ = 0": [0, 0, 0, 17, 29, 30, 32, 32, 34, 35, 35, 36, 37, 38, 38, 38, 40, 43, 46, 47, 50, 51, 52, 54, 55, 61, 64, 65, 65, 67, 69, 69, 73, 74, 94, 97, 104, 109, 110, 113, 118, 119, 120, 125, 126, 127, 135, 143, 151, 160, 162, 178, 178, 178, 180, 186, 188, 191, 194, 200, 288, 298, 300, 304, 306, 314, 316, 332, 339, 341, 344, 346], "ζ = 1/4*": [11, 19, 20, 23, 27, 28, 30, 32, 33, 33, 34, 37, 38, 38, 39, 40, 42, 44, 44, 47, 48, 49, 52, 54, 57, 64, 64, 65, 66, 69, 71, 71, 71, 73, 87, 93, 104, 110, 112, 113, 119, 121, 122, 124, 125, 126, 130, 140, 156, 160, 165, 173, 176, 183, 183, 185, 189, 191, 194, 199, 290, 303, 303, 303, 306, 313, 314, 326, 341, 342, 343, 345], "ζ = 1/2": [21, 21, 24, 24, 30, 30, 32, 32, 32, 32, 34, 34, 39, 39, 40, 40, 43, 43, 47, 47, 47, 47, 53, 53, 64, 64, 66, 66, 67, 67, 70, 70, 72, 72, 83, 83, 108, 108, 117, 117, 121, 121, 121, 121, 123, 123, 132, 132, 160, 160, 169, 169, 178, 178, 186, 186, 189, 189, 197, 197, 296, 296, 308, 308, 311, 311, 314, 314, 342, 342, 344, 344]}, "(0, ζ, 0)": {"ζ = 0": [0, 0, 0, 17, 29, 30, 32, 32, 34, 35, 36, 36, 37, 38, 38, 39, 40, 43, 46, 47, 50, 51, 52, 54, 54, 55, 65, 65, 67, 69, 69, 73, 74, 82, 94, 97, 104, 109, 110, 113, 117, 119, 120, 125, 127, 134, 143, 143, 149, 151, 160, 162, 178, 178, 180, 187, 188, 191, 194, 197, 288, 298, 300, 304, 305, 316, 332, 333, 339, 340, 341, 346], "ζ = 1/4*": [4, 11, 15, 16, 29, 30, 33, 33, 33, 34, 36, 37, 38, 38, 38, 39, 41, 42, 45, 47, 50, 51, 52, 53, 53, 54, 63, 64, 65, 68, 74, 75, 75, 82, 93, 96, 105, 109, 112, 114, 116, 117, 119, 128, 129, 131, 143, 143, 149, 151, 161, 162, 177, 179, 179, 185, 190, 192, 194, 196, 288, 294, 300, 304, 308, 315, 332, 333, 340, 340, 342, 345], "ζ = 1/2": [10, 10, 21, 21, 29, 29, 33, 33, 34, 34, 37, 37, 38, 38, 39, 39, 40, 40, 44, 44, 49, 49, 52, 52, 54, 54, 63, 63, 67, 67, 75, 75, 79, 79, 93, 93, 107, 107, 113, 113, 118, 118, 123, 123, 130, 130, 142, 142, 150, 150, 162, 162, 177, 177, 182, 182, 192, 192, 195, 195, 290, 290, 302, 302, 313, 313, 332, 332, 340, 340, 343, 343]}, "(0, 0, ζ)": {"ζ = 0": [0, 0, 0, 17, 29, 30, 32, 32, 34, 35, 35, 36, 37, 38, 38, 38, 40, 43, 46, 47, 50, 51, 52, 54, 54, 55, 64, 65, 67, 69, 69, 73, 74, 76, 94, 98, 104, 109, 110, 113, 117, 119, 120, 125, 126, 135, 137, 143, 149, 151, 162, 170, 178, 178, 180, 186, 187, 191, 194, 197, 288, 298, 300, 305, 306, 316, 325, 332, 339, 340, 341, 346], "ζ = 1/4*": [16, 17, 28, 31, 32, 35, 35, 36, 36, 37, 37, 37, 38, 38, 40, 41, 43, 43, 46, 47, 48, 49, 49, 52, 53, 60, 67, 68, 71, 74, 75, 76, 77, 80, 95, 96, 104, 107, 115, 116, 118, 121, 121, 127, 133, 133, 138, 139, 151, 153, 162, 168, 173, 173, 182, 186, 187, 193, 194, 194, 284, 292, 297, 297, 302, 316, 318, 320, 341, 343, 344, 348], "ζ = 1/2": [28, 28, 29, 29, 35, 35, 36, 36, 38, 38, 40, 40, 40, 40, 42, 42, 42, 42, 48, 48, 51, 51, 51, 51, 60, 60, 69, 69, 76, 76, 77, 77, 84, 84, 95, 95, 105, 105, 118, 118, 120, 120, 129, 129, 134, 134, 137, 137, 155, 155, 163, 163, 170, 170, 185, 185, 188, 188, 192, 192, 283, 283, 295, 295, 304, 304, 313, 313, 344, 344, 348, 348]}}, "density_of_states": {"bin_width_cm-1": 20, "percent_of_modes": [1, 18, 16, 12, 4, 7, 10, 2, 6, 9, 0, 0, 0, 0, 5, 6, 1, 5]}, "mean_frequency_cm-1": 128, "mean_frequency_by_element_cm-1": {"Tl": 44, "Te": 124, "S": 185}, "debye_temperature_of_the_mean_frequency_K": 245, "widest_gap_cm-1": 83, "branch_groups": [{"branches": 48, "range_cm-1": [0, 143], "kinetic_energy_percent": {"Tl": 50, "S": 32, "Te": 18}}, {"branches": 12, "range_cm-1": [149, 200], "kinetic_energy_percent": {"S": 89}}, {"branches": 8, "range_cm-1": [283, 333], "kinetic_energy_percent": {"S": 79, "Te": 20}}, {"branches": 4, "range_cm-1": [339, 349], "kinetic_energy_percent": {"S": 88, "Te": 12}}], "zero_point_energy_meV_per_atom": 23.8, "vibrational_free_energy_meV_per_atom": {"50 K": 22, "100 K": 13, "200 K": -17, "298 K": -59, "600 K": -230, "1000 K": -517}, "vibrational_entropy_J_per_K_mol_atoms": {"50 K": 10.7, "100 K": 21.6, "200 K": 36.0, "298 K": 45.3, "600 K": 62.3, "1000 K": 74.9}, "isochoric_heat_capacity_J_per_K_mol_atoms": {"50 K": 12.7, "100 K": 18.5, "200 K": 22.6, "298 K": 23.8, "600 K": 24.6, "1000 K": 24.8}, "isochoric_specific_heat_at_298_K_J_per_g_K": 0.226, "mean_on_site_force_constant_N_per_m": {"Tl": 28, "Te": 184, "S": 80}, "rms_displacement_along_one_axis_at_298_K_Å": {"Tl": 0.163, "Te": 0.125, "S": 0.146}, "rms_displacement_along_one_axis_at_0_K_Å": {"Tl": 0.046, "Te": 0.042, "S": 0.062}, "rms_displacement_by_axis_at_298_K_Å": {"Tl": {"a": 0.165, "b": 0.158, "c": 0.164}, "Te": {"a": 0.12, "b": 0.12, "c": 0.134}, "S": {"a": 0.156, "b": 0.136, "c": 0.146}}}, "measured": ["Measured: highest zone-centre phonon 342 cm⁻¹ (far-infrared spectroscopy)."], "ground_state": {"method": "r²SCAN+rVV10", "program": "dft", "energy_above_hull_meV_per_atom": 0, "magnetic_order": "none"}, "notes_on_the_results": {"notes": ["The optical frequencies at Γ are without the shift of the longitudinal modes, which takes none above the highest.", "The zone's boundary is listed only where a wave doubles the cell. The softest mode there has 62% of its kinetic energy on Tl, 22% on Te and 17% on S, and moves the atoms mostly along c."]}, "run_times": {"this_property": ["r²SCAN+rVV10 single point, 88 runs: from 15 s (24 atoms, 48 k-points) to 63 s (48 atoms, 24 k-points) on 16 vCPUs, summing to 51 min.", "r²SCAN DFPT permittivity and Born charges with their ground state (24 atoms, 24 k-points, further k-points of its own for the field's response): 89 s on 16 vCPUs (AMD EPYC).", "phonopy, phonon spectrum and thermal properties from given force constants (24 atoms): 9 s on 4 vCPUs (Intel Xeon).", "phonopy, phonon density of states from given force constants (24 atoms): 2 s on 4 vCPUs (Intel Xeon).", "phonopy, phonon dispersion from given force constants (24 atoms): 2 s on 4 vCPUs (Intel Xeon).", "Together these used 14 vCPU-hours."]}}